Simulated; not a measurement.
{"formula": "CaZn4Sn3", "space_group": "P4/mmm", "property": "relaxed structure and formation energy", "method": {"name": "r²SCAN", "program": "dft", "known_error": "On alloys and other crystals with few anions or none in our tests, it missed measured formation enthalpies by 0.05 eV per atom and volumes by 1.5% on average. Its competing phases and elements may have used any of our builds. Put on one zero, their energies agreed within 0.13 meV per atom in nine of ten, but about one magnetic run in fifty ended in another state."}, "notes": ["The values with spin–orbit coupling rest on a further run, with no atom moved. All the others leave it out.", "The hull is built from a list of measured and predicted phases of these elements, in the same method. Most of those were relaxed by a learned potential and then loosely by DFT, which in a few left the potential's cell as it was.", "The states at the Fermi level are averaged over about 0.1 eV.", "A label such as Sn1 counts that element's sites, in the structure's order.", "The formation energy is relative to fcc Ca, hcp Zn and grey Sn.", "Our list of phases has no other structure of this formula, so none was compared.", "r²SCAN puts grey tin, the reference for Sn, about 0.1 eV per atom too far below white tin, the metal (against the real difference in Mehl et al., arXiv:2010.07168). So a metal's formation energy can be about 0.1 eV too high for each Sn atom, as our fit to measured intermetallics also finds, with a wide scatter. That changes its energy above the hull only where elemental Sn is a competing phase."], "values": {"formation_energy_eV_per_atom": -0.112, "energy_above_hull_meV_per_atom": 138, "cohesive_energy_eV_per_atom": 2.33, "band_gap_eV": 0.0, "states_at_fermi_level_per_eV_per_atom": 0.3, "unenhanced_sommerfeld_coefficient_mJ_per_K2_per_mol_of_atoms": 0.72, "density_g_per_cm3": 5.96, "volume_Å3_per_atom": 22.92, "magnetic_order": "none", "formation_energy_with_spin_orbit_eV_per_atom": -0.114, "band_gap_with_spin_orbit_eV": 0.0, "states_at_fermi_level_with_spin_orbit_per_eV_per_atom": 0.28, "dimensions_of_bonding": 3, "is_polar": false, "nearest_neighbours_Å": {"Zn–Sn": 2.7, "Ca–Zn": 3.57}, "neighbours": {"Ca": "8 Zn at 3.57 Å and 8 Sn at 3.64 Å [2 more Sn at 4.05 Å]", "Zn": "4 Sn (2 at 2.70 and 2 at 2.75 Å), 1 Zn at 2.77 Å and 2 Ca at 3.57 Å [4 more Zn at 3.36 Å]", "Sn1": "8 Zn at 2.75 Å [cube]", "Sn2": "4 Zn at 2.70 Å, 1 Sn at 2.79 Å and 4 Ca at 3.64 Å"}, "lowest_mixture_of_other_formulas": [{"formula": "Ca4Zn51", "space_group": "R-3", "share_of_atoms": 0.439, "formation_energy_eV_per_atom": -0.196, "structure_is_from": "the Materials Project"}, {"formula": "Sn", "share_of_atoms": 0.282}, {"formula": "CaZnSn", "space_group": "P6_3mc", "share_of_atoms": 0.279, "formation_energy_eV_per_atom": -0.59, "structure_is_from": "the Materials Project"}], "energy_above_that_mixture_meV_per_atom": 138}, "structure": {"cell": {"a": 4.758, "c": 8.101}, "sites": [["Ca", "1a", 0, 0, 0], ["Zn", "4i", 0, 0.5, 0.3291], ["Sn", "1b", 0, 0, 0.5], ["Sn", "2h", 0.5, 0.5, 0.172]], "relaxed_in": "r²SCAN", "before_relaxation": {"source": "a guess, made by putting other elements into a known structure and scaling its cell", "space_group": "P4/mmm", "cell": {"a": 4.685, "c": 8.263}, "sites": [["Ca", "1a", 0, 0, 0], ["Zn", "4i", 0, 0.5, 0.3248], ["Sn", "1b", 0, 0, 0.5], ["Sn", "2h", 0.5, 0.5, 0.159]]}}, "notes_on_the_results": {"notes": ["DFT reaches this structure both by itself and after a learned potential has taken the relaxation's first steps. No distortion of lower symmetry was looked for, except any that an order of spins or orbitals brings, so the crystal may be unstable against one.", "No lower state came from starting with parallel spins."]}, "run_times": {"relaxation_and_ground_state": ["The learned potential PET-MAD, first guess at the structure, which DFT may not use (8 atoms): 12 s on 4 vCPUs (AMD EPYC).", "r²SCAN single point, 5 runs (8 atoms): from 8 s (192 k-points, light settings) to 13 s (75 k-points, spin-polarised) on 4 vCPUs (AMD EPYC), summing to 56 s.", "r²SCAN relaxation, 3 runs (8 atoms): from 13 s (192 k-points, 3 steps) to 23 s (192 k-points, 7 steps) on 4 vCPUs (AMD EPYC), summing to 50 s.", "r²SCAN relaxation (8 atoms, 486 k-points, 6 steps): 12 s on 16 vCPUs (AMD EPYC).", "r²SCAN single point with band energies (8 atoms, 256 k-points, bands at 126 k-points): 15 s on 4 vCPUs (AMD EPYC).", "r²SCAN single point with density of states (8 atoms, 108 k-points, 864-point k-mesh for the density of states): 12 s on 4 vCPUs (AMD EPYC).", "r²SCAN+SOC single point with density of states (8 atoms, 108 k-points, 864-point k-mesh for the density of states): 17 s on 16 vCPUs (AMD EPYC).", "Together these used 17 vCPU-minutes."]}}